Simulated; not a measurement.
{"formula": "Mg2SnSiP4", "space_group": "I-4", "property": "orbital make-up of the electronic states", "method": {"name": "r²SCAN, with Löwdin's projections of the states", "program": "our DFT code", "known_error": "In our tests on 61 crystals, our DFT code and VASP agreed within 0.05 eV on a centre and 1 point on a share nine times in ten, but another choice of orbitals often changes a share by 10 to 60% of itself, and typically moves a centre by 0.1 eV, or by 0.3 for an early metal's d and 0.7 for a metal's p."}, "notes": ["Our DFT code projects the states on free atoms' orbitals, made orthogonal by Löwdin's method, and our own script averages over energy, so counts and shares are approximate.", "A shell's centre is the mean energy of the middle 80% of its filled states, over all its element's atoms, and its marks are the means around their 10% and 90% points. Its count includes its share of the bonds, so a formally empty shell has one too.", "Energies are from the valence-band top, and states are counted down to −17 eV. A shell may have gaps between its marks, so its centre is a mean and needn't be a level. Weight in a distant band can pull a mark far out, and the centre too.", "The shares of the highest filled and the lowest empty state are means over any states that are degenerate with them. Those within 0.3 eV can differ, since a flatter band nearby can outweigh that state.", "The rest of the states lies in shells that aren't named, such as most elements' outer s, or in no orbital, as between the atoms. At the lowest empty state it is so large that the named shells are a poor description. Most metals' empty p shells aren't projected on, so their neighbours' counts and shares take in part of that weight.", "These states are calculated without spin–orbit coupling, which would split Sn 5p.", "The remaining notes are on the crystal's structure and ground state.", "The gap in r²SCAN is typically 20 to 30% too narrow, by our tests."], "values": {"filled_shells": {"Sn 5s": {"electrons_per_atom": 1.2, "centre_eV": -7.83, "lower_mark_eV": -11.3, "upper_mark_eV": -4.6}, "Sn 5p": {"electrons_per_atom": 2.2, "centre_eV": null, "lower_mark_eV": null, "upper_mark_eV": -1.3}, "Si 3p": {"electrons_per_atom": 2.4, "centre_eV": null, "lower_mark_eV": null, "upper_mark_eV": -2.0}, "P 3p": {"electrons_per_atom": 4.2, "centre_eV": -2.08, "lower_mark_eV": -5.1, "upper_mark_eV": -0.4}}, "shares_within_0.3_eV_of_the_valence_band_top_percent": {"P 3p": 93, "Sn 5p": 2, "Si 3p": 1, "the rest": 5}, "shares_within_0.3_eV_of_the_conduction_band_bottom_percent": {"P 3p": 32, "Sn 5s": 13, "Sn 5p": 13, "Si 3p": 11, "the rest": 31}, "shares_of_the_highest_filled_state_percent": {"P 3p": 92, "Sn 5p": 3, "the rest": 5}, "shares_of_the_lowest_empty_state_percent": {"Si 3p": 22, "Sn 5p": 21, "P 3p": 13, "the rest": 44}}, "structure": {"cell": {"a": 5.801, "c": 10.884}, "sites": [["Mg", "2a", 0, 0, 0], ["Mg", "2c", 0, 0.5, 0.25], ["Sn", "2b", 0, 0, 0.5], ["Si", "2d", 0, 0.5, 0.75], ["P", "8g", 0.2286, 0.2731, 0.866]], "relaxed_in": "r²SCAN", "starting_structure": "a calculated one from the Open Quantum Materials Database"}, "ground_state": {"method": "r²SCAN", "program": "our DFT code", "energy_above_hull_meV_per_atom": 4, "magnetic_order": "none"}, "notes_on_the_results": {"notes": ["Part of Sn 5p lies far down, among the s bands, which pull its lower mark down to −10.1 eV, and can pull its centre too, which comes out at −4.19 eV, so neither is given as a value.", "Part of Si 3p lies far down, among the s bands, which pull its lower mark down to −10.1 eV, and can pull its centre too, which comes out at −5.18 eV, so neither is given as a value."]}, "run_times": {"this_property": ["Our DFT code, r²SCAN single point with density of states (8 atoms, 5×5×5 k-mesh, 11×11×11 k-mesh for the density of states): 8 s on 16 vCPUs (AMD EPYC)."]}}